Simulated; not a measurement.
{"formula": "AgBiTe2", "space_group": "R-3m", "property": "point defect", "of": {"defect": "Bi vacancy"}, "method": {"name": "r²SCAN+rVV10 supercell at one k-point, searched from several starting structures in PBEsol, corrected for its size, and set against HSE06's band edges", "program": "VASP 6.6.1, with our DFT code for the band edges and the permittivity, and pydefect 0.10.1 for the correction", "known_error": "This sort of defect wasn't checked systematically, but donors' levels deeper than 0.1 eV were 0.4 eV from measured ones on average, and anion vacancies' 0.6 eV; formation energies were 0.5 eV off for Schottky and Frenkel pairs, nearly all in halides, and a like calculation of neutral oxygen vacancies was 0.8 eV off; those tests had no host whose gap r²SCAN closes."}, "notes": ["At a charge of −1 or above, the vacancy's holes can bond the anions around it in many ways. So further starting structures brought those anions together, or moved one towards the empty site. The most promising new structures, if any, were also relaxed in r²SCAN+rVV10, and count where it finds them clearly lower. A still lower one isn't ruled out.", "The remaining notes are on the crystal's structure and ground state.", "r²SCAN+rVV10 puts Cu's and Ag's filled d levels too high, so such a compound's gap is typically 0.6 to 1.1 eV too narrow, and can close."], "caution": "Some of these results are doubtful; see the notes after them.", "structure": {"cell": {"a": 4.382, "c": 20.952}, "sites": [["Ag", "3a", 0, 0, 0], ["Bi", "3b", 0, 0, 0.5], ["Te", "6c", 0, 0, 0.2559]], "relaxed_in": "r²SCAN+rVV10", "starting_structure": "a calculated one from the Materials Project"}, "values": {"stable_charges": null, "transition_levels": null, "formation_energy_with_fermi_level_at_valence_band_top_eV": null, "formation_energy_with_fermi_level_in_mid_gap_eV": null}, "ground_state": {"method": "r²SCAN+rVV10", "program": "our DFT code", "energy_above_hull_meV_per_atom": 13, "magnetic_order": "none"}, "notes_on_the_results": {"notes": ["Charges from +1 to −3 were calculated, in a supercell of 48 atoms whose images lie 11.5 Å apart. There, at one mean-value k-point, away from Γ, VASP relaxed 20 defect structures with PBEsol, and then, with r²SCAN+rVV10, the best at each charge that the defect held. A relaxation stops, often at its first step in the second functional, once it is predicted to gain under 4 meV more in the first or 8 meV in the second, and that gain is counted. One that runs out of steps may have up to 50 meV left. The size correction (after Kumagai and Oba) uses a static permittivity of 61 to 96 by axis. That permittivity may not be converged.", "At the supercell's k-point the perfect crystal's gap is only 0.15 eV in r²SCAN+rVV10, which is too narrow for this study to tell a defect's own levels from the bands'. The numbers below may rest on a band's state, or lack a localised one. So they are printed only as calculated, and, whatever is said below, none counts as a value.", "The band edges are HSE06's, by our DFT code, 0.3 eV apart. Aligned by the mean electrostatic potential, HSE06's valence-band top lies 0.19 eV below r²SCAN+rVV10's, and its conduction-band bottom 0.07 eV above r²SCAN+rVV10's, whose gap is 0.03 eV with the supercell's settings. Since its bands meet or nearly do, r²SCAN+rVV10's edges needn't be the same states as HSE06's, so whatever rests on them is rough. Spin–orbit coupling is left out, and may narrow that gap by up to about 1 eV. Unless it is said below, a deep level stays put while those edges move, so its depth changes by that edge's shift.", "The defect's levels aren't settled, since the perfect crystal itself gains by the distortion that the defect sets off.", "What follows is what came out all the same, and none of it is settled. Started from the distortion around one of the defect's states, the perfect supercell falls by 0.19 eV in PBEsol, and each state's energy may hold a gain of that kind. As the Fermi level rises through the gap, the defect's charge goes from 0 to −1, then −2, then −3. (0/−1) is shallow: no deeper state of its hole was found, and a hydrogen-like model with a calculated band mass of 0.2 free-electron masses binds it by under 0.01 eV. (−1/−2) is shallow: no deeper state of its hole was found, and a hydrogen-like model with a calculated band mass of 0.2 free-electron masses binds it by under 0.01 eV. (−2/−3) is shallow: no deeper state of its hole was found, and a hydrogen-like model with a calculated band mass of 0.2 free-electron masses binds it by under 0.01 eV.", "At a charge of −3, its 6 nearest Te (at first 3.15 Å away) move about 0.1 Å outwards.", "At a charge of +1 it can rearrange, but the best such structure that was found misses being stable by 0.30 eV where it comes nearest: one Te atom nearby moves 2.7 Å, into the empty site, and then has 4 Te at 2.86 to 3.42 Å.", "Formation energy, not settled: 0.08 eV with the Fermi level in mid-gap (0.50 eV at the valence-band top and −0.35 eV at the conduction-band bottom), under the conditions of growth that favour the defect most, with a chemical potential, counted from the element at 0 K, of −0.67 eV for Bi, in equilibrium with elemental Te and solid Bi₂Te₃ from the Materials Project. Under the conditions that favour it least, it costs 0.37 eV more. Where the energy is below zero, the defect would form until it had moved the Fermi level. These energies put the crystal 13 meV per atom above its competing phases of other formulas, which is within the functional's error, so it is taken as level with them, which narrows the chemical potentials' range or fixes them.", "These further numbers aren't settled. A state at a charge of −2 isn't counted, since some of the charge is in a band. If it is counted, then by r²SCAN+rVV10's own states, at +1, −1, −2 and −3, (−2/−3) lies 0.08 eV inside the valence band. A carrier in a wide orbital is counted from its band edge there, and moves with it from r²SCAN to HSE06. The energy of so spread a hole depends on the cell. At its one k-point, the perfect crystal's highest filled level lies 0.11 eV below the valence-band top.", "With so narrow a gap in r²SCAN the bands are far from parabolic, so the band mass is rough, and so is a shallow level's depth. Only the nearest neighbours are listed, so longer bonds may be left out.", "The remaining notes are on the crystal's structure and ground state.", "Learned potentials relaxed some other structures of this formula and put them higher, and DFT didn't calculate them, so one may still be lower."]}, "run_times": {"this_property": ["Our DFT code, r²SCAN single point, 3 runs (4 atoms): from 5 s (108 k-points) to 11 s (2,048 k-points) on 4 vCPUs, summing to 22 s.", "Our DFT code, r²SCAN single point with band energies, 3 runs (4 atoms, 392 k-points): from 5 s (bands at 39 k-points) to 26 s (bands at 213 k-points) on 4 vCPUs, summing to 37 s.", "Our DFT code, HSE06 single point with band energies (4 atoms, 196 k-points, bands at 10 k-points): 2.3 min on 16 vCPUs (AMD EPYC).", "Our DFT code, HSE06 single point (4 atoms, 196 k-points): 26 s on 16 vCPUs (AMD EPYC).", "Our DFT code, r²SCAN single point with band energies (4 atoms, 196 k-points, bands at 4 k-points): 7 s on 4 vCPUs (AMD EPYC).", "Our DFT code, r²SCAN DFPT Γ-point phonons, permittivity and Born charges with their ground state (4 atoms, 196 k-points, 1,323-point k-mesh for the density and further k-points of its own for the field's response): 71 s on 16 vCPUs (AMD EPYC).", "pydefect, finite-size charge corrections, 24 runs: 2 to 3 s each on 4 vCPUs, summing to 58 s.", "Its runs, timed or not, include those on the perfect crystal, and any on an element, but not those behind its hull of competing phases."]}}